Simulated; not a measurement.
{"formula": "Cd4As2Br3", "space_group": "Pa-3", "property": "relaxed structure and ground state", "method": {"name": "r²SCAN", "program": "VASP 6.6.1", "in_general": "The crystal is relaxed with density functional theory in VASP, a plane-wave PAW code, using r²SCAN, a meta-GGA functional, with spin. DFT starts from a learned potential's guess (PET-MAD or PET-OMat) where that lies near the starting structure, and from the starting structure too where the guess goes far. A few collinear magnetic orders are tried wherever a moment survives, and the relaxation keeps the starting symmetry unless such an order lowers it. All this is at 0 K, for perfectly ordered crystals, without zero-point energy, spin–orbit coupling, a Hubbard U or long-range dispersion forces. VASP gives the energies, forces and stresses, and our own optimiser moves the atoms and the cell, with the stress corrected for the finite cutoff."}, "structure": {"cell": {"a": 12.742}, "sites": [["Cd", "8c", 0.2209, 0.2209, 0.2209], ["Cd", "24d", 0.0128, 0.749, 0.4708], ["As", "8c", 0.1044, 0.1044, 0.1044], ["As", "8c", 0.4455, 0.4455, 0.4455], ["Br", "24d", 0.0694, 0.7342, 0.685]], "relaxed_in": "r²SCAN", "starting_structure": "a measured one from the Crystallography Open Database", "before_relaxation": {"space_group": "Pa-3", "cell": {"a": 12.625}, "sites": [["Cd", "8c", 0.2197, 0.2197, 0.2197], ["Cd", "24d", 0.0124, 0.7491, 0.4737], ["As", "8c", 0.1024, 0.1024, 0.1024], ["As", "8c", 0.4452, 0.4452, 0.4452], ["Br", "24d", 0.0683, 0.738, 0.6875]]}}, "values": {"volume_Å3_per_atom": 28.73, "density_g_per_cm3": 5.39, "formation_energy_eV_per_atom": -0.643, "cohesive_energy_eV_per_atom": 2.19, "band_gap_eV": 1.45, "least_direct_gap_eV": 1.45, "magnetic_order": "none"}, "measured": ["Measured at 150 K: a = 12.625 Å (Kars et al., Acta Crystallographica E, 2014; COD 2239407). The relaxed volume is 2.8% larger. In the measured cell, the relaxed fractional coordinates put every atom within 0.06 Å of its measured place."], "notes_on_the_results": {"notes": ["Relaxed Cd₄As₂Br₃: space group Pa-3, 72 atoms in the primitive cell, 28.73 Å³ per atom, 5.39 g/cm³", "Neighbours: Cd1 has 1 As at 2.57 Å and 3 Br at 2.77 Å [CdAsBr₃, with angles of 90 and 125°]. Cd2 has 2 As at 2.56 and 2.58 Å and 2 Br at 2.83 and 2.98 Å [CdAs₂Br₂, with angles of 85 to 141°]. As1 has 4 Cd (3 at 2.56 and 1 at 2.57 Å). As2 has 1 As at 2.41 Å and 3 Cd at 2.58 Å. Br has 3 Cd (1 at 2.77, 1 at 2.83 and 1 at 2.98 Å). The shortest Cd–Cd distance is 3.87 Å.", "Formation energy: −0.643 eV per atom, from hcp Cd (space group P6_3/mmc), black As (space group Cmce, not its usual form) and solid Br₂ (space group Cmce).", "Magnetism: no moments survive from a start with parallel spins.", "Band gap (r²SCAN): 1.45 eV, direct, at Γ."]}, "run_times": {"this_calculation": ["The learned potential PET-MAD, first guess at the structure, which DFT may not use (72 atoms): 17 s on 4 vCPUs (AMD EPYC).", "VASP, r²SCAN single point, 2 runs (72 atoms): 28 min (4 k-points, spin-polarised, light settings) and 31 min (3×3×3 k-mesh) on 16 vCPUs (AMD EPYC).", "The learned potential PET-OMat, finite-difference Hessian to precondition DFT's relaxation (72 atoms): 14 s on 4 vCPUs (AMD EPYC).", "VASP, r²SCAN relaxation (72 atoms, 4 k-points, 5 steps): 77 min on 16 vCPUs (Intel Xeon).", "VASP, r²SCAN single point with band energies (72 atoms, 4 k-points, bands at 8 k-points): 65 min on 16 vCPUs (AMD EPYC).", "Together these used 54 vCPU-hours."]}}